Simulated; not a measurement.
{"formula": "ZnSnN2", "space_group": "I-42d", "property": "point defect", "of": {"defect": "Zn vacancy"}, "method": {"name": "HSE06 supercell at one k-point, with the atoms held where r²SCAN left them after a search in PBEsol, and corrected for its size", "program": "VASP 6.6.1, with our DFT code for the band gap and the permittivities, and pydefect 0.10.1 for the correction", "known_error": "This sort of defect wasn't checked systematically, but donors' levels deeper than 0.1 eV were 0.3 eV from measured ones on average, and anion vacancies' 0.5 eV."}, "notes": ["Charges from +4 to −2 were calculated, in a supercell of 64 atoms whose images lie 9.5 Å apart. There, at one mean-value k-point, away from Γ, VASP relaxed 41 defect structures with PBEsol, and then, with r²SCAN, the best at each charge that the defect held. A relaxation stops, often at its first step in the second functional, once it is predicted to gain under 4 meV more in the first or 8 meV in the second, and that gain is counted. One that runs out of steps may have up to 50 meV left. The size correction (after Kumagai and Oba) uses a static permittivity of 12.5 to 12.8 by axis, from our DFT code's perturbation theory with r²SCAN. That functional gives this crystal a direct gap of only 0.39 eV, so the permittivity is a rough one, from a coarse k-mesh that avoids the points of high symmetry.", "VASP then ran HSE06 on six of the defect's structures and on the perfect cell, with the atoms held. Those are the states that were stable in r²SCAN or might become so, and the hybrid hasn't tested any other charge. The valence-band top is the perfect cell's highest level, moved by r²SCAN's step from its k-point to the true top, and the gap of 1.2 eV is HSE06's by our DFT code. These values leave out spin–orbit coupling, which hardly changes the ground state's gap.", "Only the nearest neighbours are listed, so longer bonds may be left out."], "caution": "Some of these results are doubtful; see the notes after them.", "values": {"host_band_gap_eV": 1.17, "stable_charges": [2, -2], "further_charges_may_be_stable": true, "transition_levels": [{"charges": "+2/-2", "above_valence_band_eV": 1.06, "below_conduction_band_eV": 0.11}]}, "structure": {"cell": {"a": 4.745, "c": 9.575}, "sites": [["Zn", "4a", 0, 0, 0], ["Sn", "4b", 0, 0, 0.5], ["N", "8d", 0.2468, 0.25, 0.125]], "relaxed_in": "r²SCAN", "starting_structure": "a calculated one from the Open Quantum Materials Database"}, "ground_state": {"method": "r²SCAN", "program": "our DFT code", "energy_above_hull_meV_per_atom": 8, "magnetic_order": "none"}, "notes_on_the_results": {"notes": ["As the Fermi level rises through the gap, the defect's charge goes from +2 to −2. (+2/−2) lies 1.06 eV above the valence-band top and 0.11 eV below the conduction-band bottom. It takes more than one electron at once (negative U), and there the charge +1 lies 0.08 eV higher by a hydrogen-like estimate, 0 lies 0.19 eV higher by a hydrogen-like estimate and −1 lies 0.15 eV higher.", "Counting from the valence-band top, the study from r²SCAN's energies, in the same gap, has (+2/−2) at 0.99 eV.", "At a charge of −2, its 4 nearest N (at first 2.05 Å away) move about 0.15 Å outwards. At a charge of +2, one N atom nearby moves 2.2 Å, into the empty site, and then has 2 N at 1.27 to 1.42 Å, while one other N atom moves 2.2 Å towards the site, and 4 atoms have between them formed 3 N–N bonds of 1.27 to 1.43 Å.", "At a charge of 0, HSE06 leaves a force of 1.6 eV/Å, net of any in the perfect cell, on an atom of a localised state that misses being stable by 0.25 eV, so that state might gain up to some tenths of an eV by relaxing.", "At a charge of 0 or above, the vacancy's holes can bond the anions around it in many ways. So further starting structures brought those anions together, or moved one towards the empty site. The most promising new structures, if any, were also relaxed in r²SCAN, and count where it finds them clearly lower. A still lower one isn't ruled out. That near the conduction-band bottom, and at so high a charge, (+2/−2) may not lie in the gap at all, given the error of the correction for the cell's size.", "The study in r²SCAN has these doubts, which the hybrid hasn't tested. With the Fermi level at the valence-band top, Sn on Zn's site and a distant vacancy of Sn together cost 2.0 eV less, so there this vacancy may turn into such a pair.", "The remaining notes are on the crystal's structure and ground state.", "The crystal lies 8 meV per atom above another structure of this formula, one from the Materials Project in space group Pna2_1.", "In r²SCAN, a gap as narrow as this crystal's is often half the real one, or less."]}, "run_times": {"this_property": ["Our DFT code, r²SCAN single point (8 atoms, 75 k-points): 5 s on 4 vCPUs (AMD EPYC).", "Our DFT code, HSE06 single point (8 atoms, 147 k-points): 7.5 min on 16 vCPUs (AMD EPYC).", "Our DFT code, r²SCAN single point with band energies (8 atoms, 6×6×6 k-mesh, bands at 4 k-points): 9 s on 4 vCPUs (AMD EPYC).", "Our DFT code, r²SCAN DFPT permittivity and Born charges with their ground state (8 atoms, 75 k-points): 3.1 min on 4 vCPUs (AMD EPYC).", "Our DFT code, r²SCAN DFPT Γ-point phonons with their ground state (8 atoms, 75 k-points): 10 min on 4 vCPUs (AMD EPYC).", "pydefect, finite-size charge corrections, 47 runs: 2 to 3 s each on 4 vCPUs, summing to 2.0 min.", "Its runs, timed or not, include those on the perfect crystal, and the semilocal search for the defect's structures."]}}